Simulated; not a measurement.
{"formula": "K6CuSi2O8", "space_group": "P-1", "property": "orbital make-up of the electronic states", "method": {"name": "r²SCAN+U (U = 3 eV on Cu), with Löwdin's projections of the states", "program": "our DFT code", "known_error": "In our tests on eleven compounds of Cr to Ni, VASP's U, which acts on other orbitals than our DFT code's, gave the d states 1 to 9 points more of the valence edge, in one made the lowest empty state another band's, and moved the d states' centre up by up to 0.4 eV and the anion's p down by up to 0.6 in the five where those were compared, while another choice of orbitals often changes a share by 10 to 60% of itself."}, "notes": ["Our DFT code projects the states on free atoms' orbitals, made orthogonal by Löwdin's method, and our own script averages over energy, so counts and shares are approximate.", "A shell's centre is the mean energy of the middle 80% of its filled states, over all its element's atoms, and its marks are the means around their 10% and 90% points. Its count includes its share of the bonds, so a formally empty shell has one too.", "What a shell has below the lowest energy that is counted, as in the 2s bands of N, O and F, is left out, so its count can be short.", "Energies are from the valence-band top, and states are counted down to −12 eV, or −17 for K 3p. A shell may have gaps between its marks, so its centre is a mean and needn't be a level. Weight in a distant band can pull a mark far out, and the centre too.", "The U lowers the filled states of the shell that it acts on and raises the empty ones, so these figures depend on its size.", "The shares of the highest filled and the lowest empty state are means over any states that are degenerate with them. Those within 0.3 eV can differ, since a flatter band nearby can outweigh that state.", "The rest of the states lies in shells that aren't named, such as most elements' outer s, or in no orbital, as between the atoms. Most metals' empty p shells aren't projected on, so their neighbours' counts and shares take in part of that weight.", "The remaining notes are on the crystal's structure and ground state.", "In our tests on ten oxides and oxychlorides of divalent Cu, the gap in r²SCAN with a U missed measured ones by 0.4 eV on average, and was from 1.0 too narrow to 0.4 too wide.", "r²SCAN+U can choose the wrong magnetic order, or give one to a crystal that really has none."], "caution": "The crystal's structure or ground state is in some doubt; see the notes after the results.", "values": {"filled_shells": {"K 3p": {"electrons_per_atom": 6.0, "centre_eV": -12.66, "lower_mark_eV": -13.0, "upper_mark_eV": -12.4}, "Cu 3d": {"electrons_per_atom": 9.3, "centre_eV": -3.71, "lower_mark_eV": -5.6, "upper_mark_eV": -1.9}, "Si 3p": {"electrons_per_atom": 0.9, "centre_eV": -3.68, "lower_mark_eV": -4.7, "upper_mark_eV": -2.1}, "O 2p": {"electrons_per_atom": 5.2, "centre_eV": -2.33, "lower_mark_eV": -4.8, "upper_mark_eV": -0.7}}, "shares_within_0.3_eV_of_the_valence_band_top_percent": {"O 2p": 77, "Cu 3d": 19, "the rest": 3}, "shares_within_0.3_eV_of_the_conduction_band_bottom_percent": {"Cu 3d": 56, "O 2p": 38, "Si 3p": 1, "the rest": 5}, "shares_of_the_highest_filled_state_percent": {"O 2p": 77, "Cu 3d": 19, "the rest": 3}, "shares_of_the_lowest_empty_state_percent": {"Cu 3d": 56, "O 2p": 38, "Si 3p": 1, "the rest": 5}}, "structure": {"cell": {"a": 6.169, "b": 6.67, "c": 7.504, "alpha": 83.25, "beta": 87.46, "gamma": 69.92}, "sites": [["K", "2i", 0.1994, 0.1953, 0.5254], ["K", "2i", 0.2738, 0.3139, 0.0602], ["K", "2i", 0.3465, 0.6704, 0.3346], ["Cu", "1a", 0, 0, 0], ["Si", "2i", 0.2186, 0.7396, 0.7686], ["O", "2i", 0.0191, 0.0426, 0.2528], ["O", "2i", 0.1677, 0.5313, 0.7149], ["O", "2i", 0.2547, 0.7288, 0.9893], ["O", "2i", 0.4362, 0.7753, 0.6577]], "relaxed_in": "r²SCAN+U (U = 3 eV on Cu)", "starting_structure": "a calculated one from the Materials Project"}, "ground_state": {"method": "r²SCAN+U", "program": "our DFT code", "energy_above_hull_meV_per_atom": 0, "magnetic_order": "antiferromagnetic"}, "notes_on_the_results": {"notes": ["The highest energy at which K 3p holds most of the states is −12.29 eV, and the next band begins 6.00 eV above that.", "The remaining notes are on the crystal's structure and ground state.", "The electrons with a U may settle in several states, and this is the lowest that a search found in this cell."]}, "run_times": {"this_property": ["Our DFT code, r²SCAN+U single point with density of states (34 atoms, 36 k-points, 324-point k-mesh for the density of states, spin-polarised): 4.2 min on 16 vCPUs (AMD EPYC)."]}}